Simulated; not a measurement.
{"formula": "BiCoSe", "space_group": "P2_13", "property": "point defect", "of": {"defect": "Br on Se's site"}, "method": {"name": "r²SCAN supercell at one k-point, searched from several starting structures in PBEsol, corrected for its size, and set against HSE06's band edges", "program": "VASP 6.6.1, with our DFT code for the band edges and the permittivity, and pydefect 0.10.1 for the correction"}, "notes": ["Only the nearest neighbours are listed, so longer bonds may be left out. HSE06 may make the gap of a non-magnetic compound of Co far too wide, as it does pyrite's by over 1 eV, so levels may lie nearer one edge or both than is given. The edges' error also passes into the formation energies of charged states, and of those with a shallow or localised carrier.", "The remaining notes are on the crystal's structure and ground state.", "Without spin–orbit coupling, the gap in r²SCAN of a compound of Pb, Bi or Po can be far wider than the real one, as it is in PbTe and Bi₂Te₃.", "With spin–orbit coupling a gap in r²SCAN is usually too narrow, so it needn't be nearer the real one than the gap without.", "r²SCAN puts the magnetic metals Cr, Fe and Co too low in energy beside many of their compounds, so this crystal's energy above the hull may be too high."], "caution": "Some of these results are doubtful; see the notes after them.", "values": {"host_band_gap_eV": 0.82, "stable_charges": [1, 0], "transition_levels": [{"charges": "+1/0", "above_valence_band_eV": 0.79, "below_conduction_band_eV": 0.03, "kind": "shallow donor"}], "formation_energy_with_fermi_level_at_valence_band_top_eV": {"+1": 0.64, "0": 1.43}, "formation_energy_with_fermi_level_in_mid_gap_eV": 1.05, "growth_for_these_energies": {"favours_the_defect": "most", "chemical_potentials_from_elements_at_0_K_eV": {"Br": -1.17, "Se": -0.72}, "in_equilibrium_with": ["the phases into which the crystal would decompose, in its place", "elemental Bi", "solid Bi₂Se₃ from the Materials Project", "solid BiSeBr from the Materials Project"]}}, "structure": {"cell": {"a": 6.133}, "sites": [["Bi", "4a", 0.3658, 0.3658, 0.3658], ["Co", "4a", 0.0172, 0.0172, 0.0172], ["Se", "4a", 0.6257, 0.6257, 0.6257]], "relaxed_in": "r²SCAN", "starting_structure": "a calculated one from the Alexandria database"}, "ground_state": {"method": "r²SCAN", "program": "our DFT code", "energy_above_hull_meV_per_atom": 115, "magnetic_order": "none"}, "notes_on_the_results": {"notes": ["Charges from +1 to −1 were calculated, in a supercell of 48 atoms whose images lie 10.6 Å apart. There, at one mean-value k-point, away from Γ, VASP relaxed ten defect structures with PBEsol, and then, with r²SCAN, the best at each charge that the defect held. A relaxation stops, often at its first step in the second functional, once it is predicted to gain under 4 meV more in the first or 8 meV in the second, and that gain is counted. One that runs out of steps may have up to 50 meV left. The size correction (after Kumagai and Oba) uses a static permittivity of 35, from our DFT code's perturbation theory with r²SCAN. That functional gives this crystal a direct gap of only 0.54 eV, so the permittivity is a rough one, from a coarse k-mesh that avoids the points of high symmetry.", "Aligned by the mean electrostatic potential, HSE06's valence-band top lies 0.29 eV below r²SCAN's, and its conduction-band bottom 0.16 eV above r²SCAN's, whose gap is 0.37 eV with the supercell's settings. These values leave out spin–orbit coupling, which narrows the ground state's gap by 0.11 eV. Unless it is said below, a deep level stays put while those edges move, so its depth changes by that edge's shift.", "The level (+1/0) is shallow: no deeper state of its electron was found by a search that began in PBEsol, and a hydrogen-like model with a calculated band mass of 3.1 free-electron masses binds it by roughly 0.035 eV.", "At a charge of +1, it has 3 Co at 2.49 to 2.53 Å and 1 Bi at 2.91 Å, where Se had 3 Co at 2.45 Å and 1 Bi at 2.76 Å.", "These energies put the crystal 115 meV per atom above its competing phases of other formulas, so it is taken as level with them, which narrows the chemical potentials' range or fixes them.", "This method can miss carriers that trap themselves on low-spin Co in its oxides, so it may miss one on Co here, and a shallow level may in truth be deep. At a charge of −1 the extra electrons spread widely from each of the search's usual starting structures that settled in PBEsol, whose conduction band lies too low. So four distorted starting structures were relaxed again at a k-point where that band lies 0.12 eV higher. None gave a settled structure with those electrons localised in the gap. A DX centre isn't ruled out.", "Br₂ is taken as no richer than at 1000 K and 1 bar, and all else is at 0 K. No growth is in equilibrium with so unstable a crystal. Its own atoms' chemical potentials are on average 0.12 eV higher than those that are used, and one element's may be many times that, which would shift the formation energies, but not the levels.", "The remaining notes are on the crystal's structure and ground state.", "Learned potentials relaxed some other structures of this formula and put them higher, and DFT didn't calculate them, so one may still be lower."], "on_the_method": {"known_error": "Twenty donors' levels were 0.15 eV from measured ones on average, but the seven deeper than 0.1 eV were 0.4 off and the worst 1.4; formation energies were 0.5 eV off for Schottky and Frenkel pairs, nearly all in halides, and a like calculation of neutral oxygen vacancies was 0.8 eV off."}}, "run_times": {"this_property": ["Our DFT code, HSE06 single point with band energies (12 atoms, 54 k-points, bands at 3 k-points): 2.3 min on 16 vCPUs (Intel Xeon).", "Our DFT code, HSE06 single point (12 atoms, 54 k-points): 58 s on 16 vCPUs (Intel Xeon).", "Our DFT code, r²SCAN single point with band energies (12 atoms, 5×5×5 k-mesh, bands at 4 k-points): 24 s on 4 vCPUs (Intel Xeon).", "Our DFT code, r²SCAN DFPT permittivity and Born charges with their ground state (12 atoms, 32 k-points): 28 min on 4 vCPUs (Intel Xeon).", "Our DFT code, r²SCAN DFPT Γ-point phonons with their ground state (12 atoms, 32 k-points): 23 min on 16 vCPUs (Intel Xeon).", "pydefect, finite-size charge corrections, 9 runs: 2 to 3 s each on 4 vCPUs (AMD EPYC), summing to 24 s.", "Its runs, timed or not, include those on the perfect crystal, and any on an element, but not those behind its hull of competing phases."]}}